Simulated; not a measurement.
{"formula": "MgNb2O6", "space_group": "Pbcn", "property": "relaxed structure and ground state", "method": {"name": "r²SCAN", "program": "dft", "in_general": "The crystal is relaxed with density functional theory in a plane-wave PAW code, using r²SCAN, a meta-GGA functional, with spin. DFT starts from a learned potential's guess (PET-MAD or PET-OMat) where that lies near the starting structure, and from the starting structure too where the guess goes far. A few collinear magnetic orders are tried wherever a moment survives, and the relaxation keeps the starting symmetry unless such an order lowers it. All this is at 0 K, for perfectly ordered crystals, without zero-point energy, spin–orbit coupling, a Hubbard U or long-range dispersion forces."}, "structure": {"cell": {"a": 14.218, "b": 5.716, "c": 5.028}, "sites": [["Mg", "4c", 0, 0.1655, 0.25], ["Nb", "8d", 0.1597, 0.3161, 0.748], ["O", "8d", 0.0793, 0.1154, 0.5904], ["O", "8d", 0.0958, 0.3948, 0.0714], ["O", "8d", 0.2444, 0.375, 0.4202]], "relaxed_in": "r²SCAN", "starting_structure": "a measured one from the Crystallography Open Database", "before_relaxation": {"space_group": "Pbcn", "cell": {"a": 14.188, "b": 5.7, "c": 5.033}, "sites": [["Mg", "4c", 0, 0.1688, 0.25], ["Nb", "8d", 0.1599, 0.3181, 0.7462], ["O", "8d", 0.0796, 0.1163, 0.5923], ["O", "8d", 0.0955, 0.3944, 0.0679], ["O", "8d", 0.244, 0.3778, 0.4167]]}}, "values": {"volume_Å3_per_atom": 11.35, "density_g_per_cm3": 4.98, "formation_energy_eV_per_atom": -2.993, "cohesive_energy_eV_per_atom": 6.51, "band_gap_eV": 4.11, "least_direct_gap_eV": 4.11, "magnetic_order": "none"}, "measured": ["Measured at an unlisted temperature: a = 14.188 Å, b = 5.700 Å and c = 5.033 Å (Pagola et al., Journal of Solid State Chemistry, 1997; COD 9012222). The relaxed volume is 0.4% larger. In the measured cell, the relaxed fractional coordinates put every atom within 0.03 Å of its measured place."], "notes_on_the_results": {"notes": ["Relaxed MgNb₂O₆: space group Pbcn, 36 atoms in the primitive cell, 11.35 Å³ per atom, 4.98 g/cm³", "Neighbours: Mg has 6 O (2 at 2.07, 2 at 2.09 and 2 at 2.12 Å) [MgO₆ octahedron, angles 82 to 102°]. Nb has 6 O at 1.80 to 2.31 Å [NbO₆ octahedron, uneven bonds, angles 75 to 106°]. O1 has 1 Nb at 1.80 Å and 2 Mg at 2.07 and 2.12 Å. O2 has 2 Nb at 1.92 and 2.08 Å and 1 Mg at 2.09 Å. O3 has 3 Nb (1 at 1.95, 1 at 2.07 and 1 at 2.31 Å). The shortest Mg–Mg distance is 3.15 Å, Nb–Nb 3.28 Å and Mg–Nb 3.49 Å.", "Formation energy: −2.993 eV per atom, from hcp Mg (space group P6_3/mmc), bcc Nb (space group Im-3m) and O₂ molecules.", "Magnetism: no moments survive from a start with parallel spins.", "Band gap (r²SCAN): 4.11 eV, direct, at Γ."]}, "run_times": {"this_calculation": ["The learned potential PET-MAD, first guess at the structure, which DFT may not use (36 atoms): 94 s on 4 vCPUs (AMD EPYC).", "r²SCAN single point (36 atoms, 24 k-points, spin-polarised): 27 s on 4 vCPUs (AMD EPYC).", "r²SCAN single point (36 atoms, 100 k-points): 11 s on 16 vCPUs (AMD EPYC).", "r²SCAN relaxation (36 atoms, 24 k-points, 6 steps): 10 s on 16 vCPUs (AMD EPYC).", "r²SCAN single point with band energies (36 atoms, 24 k-points, bands at 47 k-points): 18 s on 16 vCPUs (AMD EPYC).", "r²SCAN single point with band energies (36 atoms, 24 k-points, bands at 4 k-points): 11 s on 4 vCPUs (AMD EPYC).", "Together these used 19 vCPU-minutes."]}}